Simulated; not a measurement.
{"formula": "HgB12H12", "space_group": "C2/c", "property": "electric field gradients and quadrupole couplings", "method": {"name": "r²SCAN", "program": "dft", "known_error": "These runs use's own PAW data, which differ from the ground state's."}, "notes": ["The gradients are for atoms at rest. Vzz is the tensor's principal value of largest size. A coupling is the size of eQVzz/h, for the isotope's tabulated quadrupole moment Q (Stone, IAEA, INDC(NDS)-0833, 2021). A site's number counts its element's sites in the structure's order.", "Spin–orbit coupling is left out, which can move the gradients at and beside Hg. In our tests it moved some heavy elements' by next to nothing, and Bi's in Bi₂Se₃ by over half.", "We haven't compared a gradient at Hg with measurement, so the known error doesn't cover it.", "Our tests had no ²H.", "The remaining notes are on the crystal's structure and ground state.", "The gap in r²SCAN is typically 20 to 30% too narrow, by our tests."], "caution": "Some of these results are doubtful; see the notes after them.", "values": {"sites": {"Hg": {"Vzz_1e21_V_per_m2": 44.7, "asymmetry": 0.07, "Vzz_axis": "at 89° to the line to its nearest atom, an H", "isotope": "201Hg", "quadrupole_coupling_size_MHz": 418, "highest_NQR_line_MHz": 209}, "B1": {"Vzz_1e21_V_per_m2": -1.22, "asymmetry": 0.32, "isotope": "11B", "quadrupole_coupling_size_MHz": 1.2, "highest_NQR_line_MHz": 0.609}, "B2": {"Vzz_1e21_V_per_m2": 0.51, "asymmetry": 0.89, "isotope": "11B", "quadrupole_coupling_size_MHz": 0.505, "highest_NQR_line_MHz": 0.283}, "B3": {"Vzz_1e21_V_per_m2": -1.23, "asymmetry": 0.05, "isotope": "11B", "quadrupole_coupling_size_MHz": 1.21, "highest_NQR_line_MHz": 0.603}, "B4": {"Vzz_1e21_V_per_m2": 0.77, "asymmetry": 0.18, "isotope": "11B", "quadrupole_coupling_size_MHz": 0.752, "highest_NQR_line_MHz": 0.378}, "B5": {"Vzz_1e21_V_per_m2": -1.28, "asymmetry": 0.23, "isotope": "11B", "quadrupole_coupling_size_MHz": 1.26, "highest_NQR_line_MHz": 0.635}, "B6": {"Vzz_1e21_V_per_m2": -1.29, "asymmetry": 0.29, "isotope": "11B", "quadrupole_coupling_size_MHz": 1.27, "highest_NQR_line_MHz": 0.642}, "H1": {"Vzz_1e21_V_per_m2": 2.05, "asymmetry": 0.01, "isotope": "2H", "quadrupole_coupling_size_MHz": 0.141, "highest_NQR_line_MHz": 0.107}, "H2": {"Vzz_1e21_V_per_m2": 1.97, "asymmetry": 0.03, "isotope": "2H", "quadrupole_coupling_size_MHz": 0.136, "highest_NQR_line_MHz": 0.103}, "H3": {"Vzz_1e21_V_per_m2": 1.93, "asymmetry": 0.02, "isotope": "2H", "quadrupole_coupling_size_MHz": 0.133, "highest_NQR_line_MHz": 0.101}, "H4": {"Vzz_1e21_V_per_m2": 1.69, "asymmetry": 0.12, "isotope": "2H", "quadrupole_coupling_size_MHz": 0.117, "highest_NQR_line_MHz": 0.091}, "H5": {"Vzz_1e21_V_per_m2": 1.96, "asymmetry": 0.02, "isotope": "2H", "quadrupole_coupling_size_MHz": 0.136, "highest_NQR_line_MHz": 0.102}, "H6": {"Vzz_1e21_V_per_m2": 1.59, "asymmetry": 0.25, "isotope": "2H", "quadrupole_coupling_size_MHz": 0.11, "highest_NQR_line_MHz": 0.089}}}, "structure": {"cell": {"a": 6.583, "b": 12.75, "c": 11.875, "beta": 99.55}, "sites": [["Hg", "4e", 0, 0.1376, 0.25], ["B", "8f", -0.0005, 0.1594, 0.8935], ["B", "8f", 0.0713, 0.0479, 0.8207], ["B", "8f", 0.073, 0.2727, 0.8213], ["B", "8f", 0.1841, 0.2273, 0.7052], ["B", "8f", 0.1914, 0.0898, 0.7036], ["B", "8f", 0.2355, 0.159, 0.8358], ["H", "8f", -0.0008, 0.1596, -0.0066], ["H", "8f", 0.1021, 0.3412, 0.1035], ["H", "8f", 0.1217, 0.3519, 0.8716], ["H", "8f", 0.1318, 0.0265, 0.3821], ["H", "8f", 0.1775, 0.4598, 0.329], ["H", "8f", 0.1873, 0.2292, 0.3462]], "relaxed_in": "r²SCAN", "starting_structure": "a guess, made by putting other elements into another crystal's structure, and relaxing or resizing it with learned potentials"}, "ground_state": {"method": "r²SCAN", "program": "dft", "energy_above_hull_meV_per_atom": 7, "magnetic_order": "none"}, "notes_on_the_results": {"notes": ["Where the asymmetry is near 1, Vzz's sign and axis say little.", "The remaining notes are on the crystal's structure and ground state.", "The crystal's relaxation moved far from the starting structure.", "Another structure of this formula, one built by analogy with a form of CaB₁₂H₁₂, in space group P-1, lies 5 meV per atom below the crystal."]}, "run_times": {"this_property": ["r²SCAN single point with electric field gradients (50 atoms, 96 k-points): 26 s on 4 vCPUs (Intel Xeon)."]}}